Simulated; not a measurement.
{"molecule": "TiCl4(thf)", "what": "The cross section and rate for the ionisation of tetrachloro(tetrahydrofuran)titanium by electrons, with its polarisability, in the gas", "formula": "C4H8Cl4OTi", "ligands": {"thf": "tetrahydrofuran"}, "about": "Each species is calculated as one molecule in vacuum, in its lowest form found. Molecules are chosen to fill series, and some have never been made.", "series": ["The ions of MCl4(thf), in the gas", "The ions of TiCl4L (L neutral), in the gas"], "method": {"structure": "The lowest form found of the neutral, a singlet, from starts that the learned potential OrbMol-v2 proposed. It was relaxed in ωB97X-D3(BJ), in PySCF.", "cross_section": "The binary-encounter-Bethe (BEB) model of Kim and Rudd (Phys. Rev. A 50, 3954), a formula with no fitted constant, on the binding and kinetic energies of Hartree–Fock orbitals from PySCF 2.15.1. Those are in def2-TZVP. The level with the largest share (92%) of the orbital that ωB97X-D3(BJ)'s ion lacks is moved to ωB97M-V's vertical ionisation energy, as is any that lies above that, and the others keep Hartree–Fock's energies, which are often too deep. The rates depend strongly on those levels, so they're rougher than the peak. It's the total over all the ions that a collision gives, but leaves out excitation followed by autoionisation. Orbitals of like energies are listed together. Atoms beyond Ne have that basis uncontracted, and SBKJC core potentials, after Huo and Kim (Chem. Phys. Lett. 319, 576). Ionisation from those cores is left out.", "on_G₀W₀'s_levels": "The same sum, on ωB97X-D3(BJ)'s orbitals in that basis, with their binding energies from PySCF's G₀W₀ (density-fitted, by analytic continuation), and with no level moved. Each estimates a band of the photoelectron spectrum, without spin–orbit coupling, though beyond about 20 eV a real band often breaks up into satellites. Levels that DFT puts deeper than 40 eV only keep DFT's energies, and are marked so. A level's make-up is Löwdin's, in the free atoms' orbitals.", "dipole_and_polarisability": "ωB97M-V without its VV10 term, in PySCF, with all electrons in x2c-TZVPPall and diffuse functions. The polarisability is the electronic part alone, from the dipole in small static fields."}, "checks_against_measurements": ["On 1 measured peak cross section of a transition metal's compound, BEB on Hartree–Fock's levels is off by 0.30 Å² (2.0%), but that is too few to judge. BEB on G₀W₀'s levels is off by 9.7%.", "The rates, and the cross sections away from the peak, aren't checked.", "On 23 measured first photoelectron bands of transition metals' compounds (mostly closed shells), G₀W₀ is off by a mean of 0.25 eV (2.6%) and at most 0.7 eV, which passes the limit of 5% that was set beforehand. Their deeper levels aren't checked.", "On 16 measured polarisabilities (of hydrides, halides, three metallocenes and OsO4), ωB97M-V is off by a mean of 0.31 Å³ (3.6%), which passes the limit of 6% that was set beforehand, as do its trends. It had no case like this one, so this counts as unchecked."], "vertical_ionisation_energy_eV": {"ωB97M-V": 10.63, "PBE0-D3(BJ)": 10.12, "r²SCAN-D4": 9.73, "B2GP-PLYP-D3(BJ)": 10.53}, "Hartree–Fock_orbitals_[binding_eV,kinetic_eV,electrons]": [[11.7, 25.3, 4, "moved to the ionisation energy"], [12.3, 23.7, 2], [12.4, 30.4, 2], [12.8, 41.3, 2], [13.0, 25.4, 2], [13.4, 27.4, 4], [13.7, 25.1, 2], [13.9, 30.6, 4], [14.2, 32.5, 6], [14.7, 30.5, 4], [15.7, 41.6, 2], [16.5, 38.5, 2], [17.1, 27.2, 2], [17.6, 42.5, 2], [19.9, 34.4, 4], [23.0, 37.4, 2], [23.3, 41.3, 2], [28.1, 39.4, 2], [29.1, 16.6, 6], [29.6, 16.4, 2], [30.0, 38.7, 2], [39.0, 66.7, 2], [54.8, 66.8, 6], [85.3, 37.9, 2], [307.1, 436.0, 8], [561.3, 794.4, 2]], "BEB_cross_section_Å²": {"12 eV": 0.361, "15 eV": 2.5, "20 eV": 8.31, "30 eV": 16.7, "50 eV": 24.0, "70 eV": 25.6, "100 eV": 25.1, "200 eV": 20.1, "500 eV": 11.8, "1000 eV": 7.17}, "its_peak": {"eV": 76, "Å²": 25.7}, "BEB_rate_coefficient_for_Maxwellian_electrons_m³_per_s": {"kT = 2 eV": {"value": 3.6e-16, "with_the_methods'_highest_and_lowest_ionisation_energies": [3.6e-16, 5e-16]}, "kT = 3 eV": {"value": 3.7e-15, "with_the_methods'_highest_and_lowest_ionisation_energies": [3.7e-15, 4.4e-15]}, "kT = 5 eV": {"value": 2.8e-14, "with_the_methods'_highest_and_lowest_ionisation_energies": [2.8e-14, 3.1e-14]}, "kT = 10 eV": {"value": 1.6e-13, "with_the_methods'_highest_and_lowest_ionisation_energies": [1.6e-13, 1.7e-13]}}, "on_G₀W₀'s_levels": {"G₀W₀_levels_[binding_eV,kinetic_eV,electrons,make-up]": [[10.8, 26.4, 4, "97% Cl 3p"], [11.1, 47.3, 2, "43% O 2p, 32% Cl 3p"], [11.4, 24.1, 2, "99% Cl 3p"], [11.4, 34.1, 2, "73% Cl 3p"], [12.1, 26.7, 4, "81% Cl 3p"], [12.5, 26.6, 2, "77% Cl 3p"], [12.6, 29.3, 2, "50% Cl 3p, 22% C 2p"], [12.8, 33.5, 4, "63% Cl 3p"], [12.8, 35.6, 2, "75% Cl 3p"], [12.9, 28.8, 2, "45% Cl 3p, 26% C 2p"], [13.2, 36.1, 2, "51% C 2p, 29% Cl 3p"], [13.3, 30.5, 2, "66% Cl 3p"], [13.6, 32.8, 2, "51% C 2p, 24% Cl 3p"], [14.1, 42.9, 2, "36% C 2p, 30% O 2p"], [15.2, 37.3, 2, "46% C 2p, 26% H 1s"], [15.9, 28.1, 2, "64% C 2p, 30% H 1s"], [16.0, 43.0, 2, "40% C 2p, 33% O 2p"], [18.0, 32.9, 4, "49% C 2p, 24% O 2p"], [20.7, 38.8, 2, "31% C 2p, 28% C 2s"], [20.7, 42.0, 2, "33% C 2s, 27% H 1s"], [24.4, 17.0, 6, "91% Cl 3s"], [24.6, 40.4, 2, "50% C 2s"], [24.9, 17.9, 2, "76% Cl 3s"], [25.9, 39.0, 2, "49% C 2s"], [32.9, 66.3, 2, "58% O 2s"], [46.8, 65.6, 6, "98% Ti 3p", "DFT's"], [72.2, 37.2, 2, "98% Ti 3s", "DFT's"], [281.1, 435.5, 8, "99% C 1s", "DFT's"], [524.7, 793.8, 2, "100% O 1s", "DFT's"]], "BEB_cross_section_Å²": {"12 eV": 0.488, "15 eV": 4.03, "20 eV": 10.8, "30 eV": 20.4, "50 eV": 28.0, "70 eV": 29.6, "100 eV": 28.7, "200 eV": 22.7, "500 eV": 13.2, "1000 eV": 8.0}, "its_peak": {"eV": 73, "Å²": 29.6}, "BEB_rate_coefficient_for_Maxwellian_electrons_m³_per_s": {"kT = 2 eV": 5.4e-16, "kT = 3 eV": 5.2e-15, "kT = 5 eV": 3.7e-14, "kT = 10 eV": 2e-13}, "agreement": "Its first level, at 10.79 eV, is 1% above ωB97M-V's vertical ionisation energy without its spin–orbit shift. Its peak is 15% above that on Hartree–Fock's levels, and its rate at kT = 3 eV is 40% above theirs."}, "in_ωB97M-V": {"dipole_moment_D": 6.12, "mean_polarisability_Å³": 21.7}, "atoms_in_ωB97X-D3(BJ)_Å": "Ti 0.000 0.000 0.000; Cl 2.056 0.706 -0.241; Cl 0.316 -1.941 -1.013; Cl -0.961 1.622 -1.122; Cl -0.040 0.079 2.195; C -4.085 -1.773 -0.434; C -3.298 -2.783 0.402; C -2.300 -1.896 1.131; O -2.054 -0.777 0.229; C -2.993 -0.816 -0.881; H -4.610 -2.225 -1.287; H -4.827 -1.246 0.188; H -2.767 -3.492 -0.253; H -3.923 -3.359 1.100; H -2.700 -1.477 2.066; H -1.343 -2.391 1.339; H -3.332 0.211 -1.062; H -2.456 -1.185 -1.770", "run_times": ["ωB97X-D3(BJ) relaxations of a neutral species, with its vibrations, and its single points in four functionals and with spin–orbit coupling, and its ions at that structure, its Hartree–Fock orbitals and its dipole in small fields, in PySCF (18 atoms): 1,072 s on 16 vCPUs (AMD EPYC).", "ωB97X-D3(BJ) single points of a neutral and its cation, with the neutral's Hartree–Fock orbitals and G0W0 levels, in PySCF (18 atoms): 537 s on 16 vCPUs (AMD EPYC)."]}